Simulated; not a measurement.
{"formula": "Cs2AgInCl6", "space_group": "Fm-3m", "property": "relaxed structure and ground state", "method": {"name": "LDA", "program": "dft", "in_general": "The crystal is relaxed with density functional theory in a plane-wave PAW code, using LDA, the local density approximation, with spin. DFT starts from a learned potential's guess (PET-MAD or PET-OMat) where that lies near the starting structure, and from the starting structure too where the guess goes far. A few collinear magnetic orders are tried wherever a moment survives, and the relaxation keeps the starting symmetry unless such an order lowers it. All this is at 0 K, for perfectly ordered crystals, without zero-point energy, spin–orbit coupling, a Hubbard U or long-range dispersion forces.", "caveats": ["Its PAW files were made for PBE, and in tests two programs' LDA formation energies typically differed by 0.01 eV per atom, and by 0.02 in oxides."]}, "structure": {"cell": {"a": 10.193}, "sites": [["Cs", "8c", 0.25, 0.25, 0.25], ["Ag", "4a", 0, 0, 0], ["In", "4b", 0.5, 0.5, 0.5], ["Cl", "24e", 0.2544, 0, 0]], "relaxed_in": "LDA", "starting_structure": "a measured one from the Crystallography Open Database", "before_relaxation": {"space_group": "Fm-3m", "cell": {"a": 10.469}, "sites": [["Cs", "8c", 0.25, 0.25, 0.25], ["Ag", "4a", 0, 0, 0], ["In", "4b", 0.5, 0.5, 0.5], ["Cl", "24e", 0.2602, 0, 0]]}}, "values": {"volume_Å3_per_atom": 26.47, "density_g_per_cm3": 4.4, "formation_energy_eV_per_atom": -1.59, "band_gap_eV": 0.6, "least_direct_gap_eV": 0.6, "magnetic_order": "none"}, "measured": ["Measured at 213 K: a = 10.469 Å (Tran et al., Materials Horizons, 2017; COD 1546186). The relaxed volume is 7.7% smaller. In the measured cell, the relaxed fractional coordinates put every atom within 0.07 Å of its measured place."], "notes_on_the_results": {"notes": ["Relaxed Cs₂AgInCl₆: space group Fm-3m, 10 atoms in the primitive cell, 26.47 Å³ per atom, 4.40 g/cm³", "Neighbours: Cs has 12 Cl at 3.60 Å [CsCl₁₂ cuboctahedron]. Ag has 6 Cl at 2.59 Å [AgCl₆ octahedron]. In has 6 Cl at 2.50 Å [InCl₆ octahedron]. Cl has 1 In at 2.50 Å, 1 Ag at 2.59 Å (In–Cl–Ag 180°) and 4 Cs at 3.60 Å.", "Formation energy: −1.590 eV per atom, from bcc Cs (space group Im-3m), fcc Ag (space group Fm-3m), tetragonal In (space group I4/mmm) and Cl₂ molecules.", "Magnetism: no moments survive from a start with parallel spins.", "Band gap (LDA): 0.60 eV, direct, at Γ."]}, "run_times": {"this_calculation": ["LDA single point, 3 runs (10 atoms): from 6 s (5×5×5 k-mesh) to 8 s (6×6×6 k-mesh) on 4 vCPUs (Intel Xeon), summing to 21 s.", "LDA relaxation (10 atoms, 4×4×4 k-mesh, 5 steps): 9 s on 4 vCPUs (Intel Xeon).", "LDA single point with band energies, 2 runs (10 atoms, 5×5×5 k-mesh): 6 s (bands at 2 k-points) and 10 s (bands at 32 k-points) on 4 vCPUs (Intel Xeon).", "Together these used 3.1 vCPU-minutes."]}}